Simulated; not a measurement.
{"material": "amorphous Zr₆₆.₇Fe₁₆.₆Ni₁₆.₆", "nominal_atomic_percent": {"Fe": 16.6, "Ni": 16.6, "Zr": 66.7}, "how_its_cells_were_made": "The learned potential PET-OMat-S 1.0 cooled 6 melts of about 101 atoms (starting temperature 1800 to 1900 K) at 14 to 15 K/ps, with its pressure corrected to DFT's, to 45% of their starting temperature, and then to 300 K in a few ps. VASP, in r²SCAN at one k-point, with collinear spin from a ferromagnetic start, then relaxed each glass's atoms and volume at 0 K. So fast a quench leaves more disorder than a real glass has, and the composition may really crystallise or unmix.", "cell": "Number 4 of 6. One cell's values scatter about the glass's.", "atoms_in_the_cell": {"Fe": 17, "Ni": 17, "Zr": 68}, "structure": {"method": "A learned potential's quench, relaxed in r²SCAN by VASP.", "cubic_cell_side_angstrom": 12.44, "positions_angstrom": {"Fe": [[11.25, 11.82, 0.01], [7.49, 0.87, 5.44], [4.42, 4.58, 1.1], [11.04, 8.47, 5.25], [4.6, 9.16, 11.46], [1.6, 11.38, 3.42], [6.38, 11.3, 11.51], [0.16, 3.52, 4.73], [9.39, 6.98, 0.65], [4.15, 4.57, 5.65], [8.95, 4.86, 6.21], [0.76, 10.53, 11.94], [2.78, 1.45, 11.05], [10.9, 6.08, 2.2], [4.35, 6.2, 11.81], [4.82, 2.6, 4.68], [10.04, 10.51, 5.4]], "Ni": [[7.36, 8.21, 1.7], [7.37, 2.88, 11.69], [3.33, 7.74, 3.49], [4.42, 10.35, 3.48], [11.97, 4.66, 9.5], [2.4, 7.38, 8.55], [6.08, 8.52, 6.95], [3.57, 12.21, 2.09], [7.88, 8.63, 8.61], [6.46, 6.24, 5.61], [11.03, 2.33, 9.31], [6.67, 3.3, 9.0], [8.33, 1.42, 3.2], [6.63, 5.65, 10.36], [3.59, 9.43, 7.54], [4.13, 2.16, 9.14], [0.71, 0.77, 7.06]], "Zr": [[11.16, 10.03, 10.58], [7.31, 5.88, 8.01], [4.05, 7.1, 6.22], [4.67, 1.28, 0.39], [5.43, 1.41, 6.93], [1.34, 10.0, 8.75], [11.71, 5.59, 12.03], [9.66, 8.42, 3.04], [0.09, 10.93, 5.86], [5.75, 0.52, 3.44], [2.36, 9.83, 1.64], [10.45, 6.08, 7.82], [2.99, 12.43, 8.14], [11.21, 5.79, 4.9], [8.05, 11.33, 7.08], [6.85, 8.44, 11.45], [6.27, 0.82, 9.98], [11.73, 8.46, 0.61], [6.15, 8.48, 3.98], [3.42, 11.36, 11.25], [7.03, 5.69, 0.42], [9.29, 7.31, 10.38], [10.87, 12.42, 8.19], [10.53, 9.28, 7.87], [11.63, 10.79, 2.7], [7.64, 0.64, 0.65], [0.47, 7.99, 3.35], [11.92, 2.67, 11.78], [2.26, 3.39, 0.2], [9.57, 1.05, 10.92], [4.73, 7.38, 9.41], [2.62, 9.59, 5.08], [5.59, 10.28, 9.02], [3.2, 0.12, 4.99], [8.47, 8.01, 5.95], [12.42, 3.79, 2.3], [1.29, 5.25, 7.35], [9.48, 3.83, 0.9], [5.39, 10.8, 5.92], [1.48, 2.83, 9.16], [4.7, 7.75, 1.3], [0.66, 7.85, 6.57], [2.04, 5.38, 4.37], [9.0, 10.23, 0.6], [9.17, 4.18, 10.13], [0.46, 1.12, 4.16], [11.54, 3.08, 6.94], [2.06, 6.14, 1.3], [8.6, 2.23, 7.63], [4.37, 4.51, 8.1], [6.66, 3.17, 2.15], [0.57, 0.21, 10.29], [3.12, 2.62, 2.98], [12.37, 7.39, 9.68], [10.14, 0.6, 5.3], [2.25, 5.44, 10.4], [9.84, 3.26, 4.09], [6.94, 3.63, 5.35], [5.05, 5.46, 3.45], [5.05, 3.72, 11.07], [5.68, 10.63, 1.23], [10.54, 1.07, 1.8], [8.2, 11.07, 3.63], [2.39, 2.67, 6.23], [8.43, 10.83, 10.0], [1.34, 0.45, 1.01], [8.21, 5.79, 3.37], [2.22, 8.31, 11.44]]}}, "density": {"method": "The volume that VASP's r²SCAN gave after the learned potential's quench.", "known_error": "Against 31 measured amorphous metals it was 3% high on average, and its root-mean-square error in a change was 9%.", "g_per_cm3": 7.03}}